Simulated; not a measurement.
{"formula": "LaCo3O6", "space_group": "C2/m", "property": "electric field gradients and quadrupole couplings", "method": {"name": "r²SCAN+U (U = 2.3 eV on Co)", "program": "dft", "known_error": "In our tests on 74 crystals, none a known magnet or with a U, 83 quadrupole couplings lay typically 10% from the measured ones, but small ones can be far off, and in four salts with nearly degenerate d orbitals Fe's Mössbauer splittings were mostly 1.6 to 3 times too large."}, "notes": ["The gradients are for atoms at rest. Vzz is the tensor's principal value of largest size. A coupling is the size of eQVzz/h, for the isotope's tabulated quadrupole moment Q (Stone, IAEA, INDC(NDS)-0833, 2021). A site's number counts its element's sites in the structure's order.", "The remaining notes are on the crystal's structure and ground state.", "In a compound of low-spin Fe, Co or Ni without moments, the gap in r²SCAN+U can be too wide as well as too narrow."], "caution": "Some of these results are doubtful; see the notes after them.", "structure": {"cell": {"a": 4.897, "b": 8.479, "c": 5.813, "beta": 106.19}, "sites": [["La", "2a", 0, 0, 0], ["Co", "2d", 0, 0.5, 0.5], ["Co", "4h", 0, 0.1679, 0.5], ["O", "4i", 0.2261, 0, 0.6787], ["O", "8j", 0.2262, 0.3332, 0.6801]], "relaxed_in": "r²SCAN+U (U = 2.3 eV on Co)", "starting_structure": "a guess, made by putting other elements into another crystal's structure, and relaxing or resizing it with learned potentials"}, "values": {"sites": {"La": {"Vzz_1e21_V_per_m2": -28.4, "asymmetry": 0.0, "isotope": "139La", "quadrupole_coupling_size_MHz": 141, "highest_NQR_line_MHz": 30.3}, "Co1": {"Vzz_1e21_V_per_m2": 0.82, "asymmetry": 0.89, "Vzz_axis": "towards a neighbouring O", "isotope": "59Co", "quadrupole_coupling_size_MHz": 8.37, "highest_NQR_line_MHz": 1.64}, "Co2": {"Vzz_1e21_V_per_m2": -0.43, "asymmetry": 0.59, "Vzz_axis": "at 74° to its shortest bond (to O)", "isotope": "59Co", "quadrupole_coupling_size_MHz": 4.38, "highest_NQR_line_MHz": 0.904}, "O1": {"Vzz_1e21_V_per_m2": -2.66, "asymmetry": 0.15, "isotope": "17O", "quadrupole_coupling_size_MHz": 1.64, "highest_NQR_line_MHz": 0.491}, "O2": {"Vzz_1e21_V_per_m2": -2.44, "asymmetry": 0.15, "isotope": "17O", "quadrupole_coupling_size_MHz": 1.51, "highest_NQR_line_MHz": 0.45}}}, "ground_state": {"method": "r²SCAN+U", "program": "dft", "energy_above_hull_meV_per_atom": 6, "magnetic_order": "none"}, "notes_on_the_results": {"notes": ["By Löwdin's projections, Co1's d orbitals hold 7.29 electrons, and dxy + dx²−y² − (dxz + dyz)/2 − dz² is +0.05, with z along the axis of Vzz; Co2's d orbitals hold 7.29 electrons, and dxy + dx²−y² − (dxz + dyz)/2 − dz² is +0.02, with z along the axis of Vzz. These counts move charge from anions to cations, so they compare only between sites with like neighbours, and to about 0.03 electron. A positive imbalance makes Vzz more positive, but uneven p orbitals, which aren't counted, often outweigh it.", "Where the asymmetry is near 1, Vzz's sign and axis say little."]}, "run_times": {"this_property": ["r²SCAN+U single point with electric field gradients (10 atoms, 360 k-points): 26 s on 4 vCPUs (AMD EPYC).", "r²SCAN+U single point (10 atoms, 360 k-points): 35 s on 4 vCPUs (AMD EPYC).", "Together these used 4.1 vCPU-minutes."]}}